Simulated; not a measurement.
{"formula": "MgFeRu2C", "space_group": "P4/mmm", "property": "relaxed structure and formation energy", "method": {"name": "r²SCAN", "program": "dft", "known_error": "On magnetic metals in our tests, it missed measured formation enthalpies by 0.08 eV per atom and volumes by 2% on average. Its competing phases and elements may have used any of our builds. Put on one zero, their energies agreed within 0.13 meV per atom in nine of ten, but about one magnetic run in fifty ended in another state."}, "notes": ["A learned potential took the relaxation's first steps, and DFT finished it. No distortion of lower symmetry was looked for, except any that an order of spins or orbitals brings, so the crystal may be unstable against one.", "The hull is built from a list of measured and predicted phases of these elements, in the same method. Most of those were relaxed by a learned potential and then loosely by DFT, which in a few left the potential's cell as it was.", "In our tests the cohesive energies of 22 transition metals missed by 0.4 eV per atom on average, and a compound carries its elements' errors in proportion.", "The states at the Fermi level are averaged over about 0.1 eV.", "Our list of phases has no other structure of this formula, so none was compared.", "r²SCAN puts the magnetic metals Cr, Fe and Co too low in energy beside many of their compounds, so one that has been made can seem unstable, most of all where that element is among its competing phases. In our tests, the formation energies of CoSb, Co₂P, Zr₂Co, HfCo₂, FeGe, FeSi and Cr₃Si lay about 0.1 to 0.2 eV per atom above measured ones, but those of Pt's alloys with Cr or Fe (CrPt₃, FePt, FePt₃ and Fe₃Pt) lay about as far below.", "r²SCAN can give a metal moments that are too large, or that the real one lacks, and can choose the wrong order."], "values": {"formation_energy_eV_per_atom": 0.015, "energy_above_hull_meV_per_atom": 61, "cohesive_energy_eV_per_atom": 5.3, "band_gap_eV": 0.0, "states_at_fermi_level_per_eV_per_atom": 0.75, "unenhanced_sommerfeld_coefficient_mJ_per_K2_per_mol_of_atoms": 1.76, "density_g_per_cm3": 7.75, "volume_Å3_per_atom": 12.61, "magnetic_order": "antiferromagnetic", "kind_of_order_is_decided_in_this_method": true, "net_moment_μB_per_formula_unit": 0.0, "dimensions_of_bonding": 3, "is_polar": false, "nearest_neighbours_Å": {"Fe–C": 1.91, "Ru–C": 2.03, "Mg–Ru": 2.79}, "neighbours": {"Mg": "8 Ru at 2.79 Å and 4 Fe at 2.88 Å [cuboctahedron]", "Fe": "2 C at 1.91 Å (180° apart), 8 Ru at 2.79 Å and 4 Mg at 2.88 Å", "Ru": "2 C at 2.03 Å (180° apart), 4 Mg at 2.79 Å, 4 Fe at 2.79 Å and 4 Ru at 2.88 Å", "C": "2 Fe at 1.91 Å and 4 Ru at 2.03 Å [CFe₂Ru₄ octahedron]"}, "shortest_distances_of_other_pairs_Å": {"Mg–Mg": 3.81, "Fe–Fe": 3.81}, "lowest_mixture_of_other_formulas": [{"formula": "Mg3Ru2", "space_group": "P4_132", "share_of_atoms": 0.333, "formation_energy_eV_per_atom": -0.138, "structure_is_from": "the Materials Project"}, {"formula": "Ru", "share_of_atoms": 0.267}, {"formula": "C", "share_of_atoms": 0.2}, {"formula": "Fe", "share_of_atoms": 0.2}], "energy_above_that_mixture_meV_per_atom": 61}, "structure": {"cell": {"a": 4.068, "c": 3.811}, "sites": [["Mg", "1a", 0, 0, 0], ["Fe", "1c", 0.5, 0.5, 0], ["Ru", "2e", 0, 0.5, 0.5], ["C", "1d", 0.5, 0.5, 0.5]], "relaxed_in": "r²SCAN", "before_relaxation": {"source": "a calculated one from the Alexandria database", "space_group": "P4/mmm", "cell": {"a": 4.085, "c": 3.804}, "sites": [["Mg", "1a", 0, 0, 0], ["Fe", "1c", 0.5, 0.5, 0], ["Ru", "2e", 0, 0.5, 0.5], ["C", "1d", 0.5, 0.5, 0.5]]}}, "notes_on_the_results": {"notes": ["The formation energy is relative to hcp Mg, ferromagnetic bcc Fe, hcp Ru and graphite."]}, "run_times": {"relaxation_and_ground_state": ["The learned potential PET-OMat, first guess at the structure, which DFT may not use (5 atoms): 6 s on 4 vCPUs (AMD EPYC).", "r²SCAN single point, 14 runs: from 5 s (5 atoms, 686 k-points, light settings) to 24 s (10 atoms, 648 k-points, spin-polarised) on 4 vCPUs, summing to 3.0 min.", "r²SCAN relaxation (5 atoms, 588 k-points, spin-polarised, 6 steps): 18 s on 4 vCPUs (AMD EPYC).", "r²SCAN relaxation, 2 runs (10 atoms, spin-polarised, 5 steps): 11 s (300 k-points) and 18 s (294 k-points) on 16 vCPUs (AMD EPYC).", "r²SCAN single point with band energies (10 atoms, 648 k-points, bands at 165 k-points, spin-polarised): 11 s on 16 vCPUs (AMD EPYC).", "Together these used 24 vCPU-minutes."]}}